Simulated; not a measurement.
{"formula": "CoPt4Be", "space_group": "P4/mmm", "property": "plasma frequency and Fermi velocity", "method": {"name": "r²SCAN", "program": "The DFT code and BoltzTraP2 26.3.1", "known_error": "In our tests on 28 metals, its plasma frequencies missed the measured ones by 13% in the median and were mostly too high, most of all in the magnets Fe and FeSn, at 1.7 and 2.6 times the measured."}, "notes": ["BoltzTraP2 interpolated the bands from 598 irreducible k-points. The sums over the Fermi surface are at 300 K, without spin–orbit coupling. The plasma frequency is Drude's, unscreened. All electrons are taken to have one mean free path λ, which isn't calculated. Correlations that make electrons heavier are left out.", "These are the figures of the magnetic order that is given, and can change much with that order.", "The remaining notes are on the crystal's structure and ground state.", "r²SCAN puts the magnetic metals Cr, Fe and Co too low in energy beside many of their compounds, so one that has been made can seem unstable, most of all where that element is among its competing phases.", "r²SCAN can give a metal moments that are too large, or that the real one lacks, and can choose the wrong order."], "structure": {"cell": {"a": 2.736, "c": 10.685}, "sites": [["Co", "1a", 0, 0, 0], ["Pt", "2g", 0, 0, 0.3649], ["Pt", "2h", 0.5, 0.5, 0.1653], ["Be", "1d", 0.5, 0.5, 0.5]], "relaxed_in": "r²SCAN", "starting_structure": "a guess, made by putting other elements into another crystal's structure, and relaxing or resizing it with learned potentials"}, "values": {"plasma_frequency_eV": 6.8, "rms_fermi_velocity_1e5_m_per_s": 6.38, "resistivity_times_mean_free_path_1e-16_ohm_m2": 7.59, "lowest_plasma_frequency_eV": 5.12, "highest_plasma_frequency_eV": 7.51, "resistivity_times_mean_free_path_along_best_axis_1e-16_ohm_m2": 6.36, "resistivity_times_mean_free_path_along_worst_axis_1e-16_ohm_m2": 12.4, "spin_polarisation_of_current_percent": 25}, "ground_state": {"method": "r²SCAN", "program": "dft", "energy_above_hull_meV_per_atom": 4, "magnetic_order": "ferromagnetic"}, "notes_on_the_results": {"notes": ["The plasma frequency is 7.51 eV in the ab plane and 5.12 along c, with a root mean square of 6.80.", "The resistivity times λ is 6.36 × 10⁻¹⁶ Ω m² in the ab plane and 12.4 along c, with a harmonic mean of 7.59.", "The mean plasma frequency is 5.37 eV for the majority spin and 4.17 eV for the minority spin, which add in squares. In these sums the two spins have 0.17 and 0.41 states per eV and atom, with root-mean-square velocities of 9.32 and 4.65 × 10⁵ m/s. With one relaxation time, the current's spin polarisation is 25%, in favour of the majority spin."]}, "run_times": {"this_property": ["r²SCAN single point with band energies, 5 runs (6 atoms, 1,296 k-points, spin-polarised): from 6 s (bands at 98 k-points) to 71 s (bands at 320 k-points) on 16 vCPUs, summing to 2.2 min.", "BoltzTraP2, band interpolation and Boltzmann transport, 3 runs (6 atoms, 20 bands): from 28 s (255 irreducible k-points) to 37 s (598 irreducible k-points) on 4 vCPUs (AMD EPYC), summing to 94 s.", "Together these used 42 vCPU-minutes."]}}